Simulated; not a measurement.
{"conductor": "MoP (WC type)", "boundary": "(22-41) twin boundary", "disorientation_deg": 66, "series": ["The resistance of grain boundaries in MoP (WC type): twins by 180° on planes through [1-100]", "The resistance of grain boundaries in MoP (WC type): twins by 180° about the boundary's normal", "The resistance of the (22-41) twin boundary in WC type conductors"], "method": "Landauer transmission at zero bias between two semi-infinite perfect crystals, from plane-wave PAW DFT in our DFT code, in r²SCAN, PBEsol and LAK (the meta-GGA of Lebeda, Aschebrock and Kümmel), all on one structure. The junction's potential comes from a slab of 124 atoms, with about 15 Å or more of each crystal, k-points that span 57 Å or more, Fermi–Dirac occupations at 300 K and no search for lower electronic states. Each crystal's potential comes from a bulk run of its own. The plane waves fade out smoothly around 450 eV in r²SCAN, 300 eV in PBEsol and 570 eV in LAK. The conductance per area, G, is averaged over the electrons' energies at 300 K, with the atoms at rest, and is summed over 695 inequivalent k-points in r²SCAN, which the program refined. With G₁ and G₂ the perfect crystals' ballistic conductances, the specific resistance is 1/G − (1/G₁ + 1/G₂)/2, a formula that takes the arriving electrons' directions to be randomised. 1 fΩ m² is 10⁻¹⁵ Ω m². In r²SCAN, PBEsol and LAK we left out the program's second self-consistent run, at 300 K and on refined k-points.", "structure_found_by": "The clean boundary is flat, ordered and at 0 K. 1,303 trials on interatomic potentials, ranked by the learned potential PET-MAD, proposed its forms, at the crystal's own composition. r²SCAN relaxed the best in a periodic bicrystal, whose boundaries are about 13 Å apart, and this is the lowest that ended soundly, or the simplest that ties with it. It was then set between two perfect crystals at r²SCAN's lattice, which were held at the offset of that bicrystal's grains, and r²SCAN relaxed the 19 Å between them again, in a slab with about 7 Å or more of each.", "tests": "On 15 ordered grain boundaries in 11 conductors, 25 Å of each crystal in the slab changed the resistance by at most 0.5%. Relaxing a region about 10 Å thicker around each of those boundaries changed its resistance by at most 2%. As a second code, SIESTA with TBtrans repeated 200 of our smaller ordered boundaries in PBEsol, on the same structures and by the same formula. Of those, 95 had a guest, and 183 were drawn at random. It gave no result on 2 more. Our DFT code's whole resistance differed from SIESTA's by a median 1.3%, and by at most 20%.", "lab_check": "We found no usable measurement of the resistance of a boundary or fault in such a compound. On elemental metals' clean boundaries this method missed its lab check, as in earlier studies, since real polycrystals resisted up to several times as much.", "results": {"r²SCAN": {"specific_resistance_fOhm_m2": 3.59, "conductance_per_fOhm_m2": 0.1917, "perfect_crystal's_ballistic_conductance_per_fOhm_m2": 0.615, "percent_of_channels_reflected": 68.8, "program's_estimate_of_the_k_sum's_error_in_the_conductance_percent": 0.7}, "PBEsol": {"specific_resistance_fOhm_m2": 3.29, "conductance_per_fOhm_m2": 0.2052, "perfect_crystal's_ballistic_conductance_per_fOhm_m2": 0.633, "percent_of_channels_reflected": 67.6, "program's_estimate_of_the_k_sum's_error_in_the_conductance_percent": 0.8}, "LAK": {"specific_resistance_fOhm_m2": 3.86, "conductance_per_fOhm_m2": 0.1809, "perfect_crystal's_ballistic_conductance_per_fOhm_m2": 0.598, "percent_of_channels_reflected": 69.8, "program's_estimate_of_the_k_sum's_error_in_the_conductance_percent": 0.8}}, "range_across_methods_as_percent_of_their_mean": 15.8, "resistivity_that_one_such_boundary_across_a_line_every_10_nm_would_add_uOhm_cm": {"r²SCAN": 35.9, "PBEsol": 32.9, "LAK": 38.6}, "copper_calculated_likewise": {"boundary": "Σ5 (210)[001] symmetric tilt boundary", "specific_resistance_fOhm_m2": {"r²SCAN": 0.142, "PBEsol": 0.14, "LAK": 0.146}, "this_boundary's_over_that": {"r²SCAN": 25, "PBEsol": 23, "LAK": 26}}, "the_boundary": {"about": "In r²SCAN, for the clean boundary in the periodic bicrystal. A bond joins unlike atoms within 3.07 Å. An atom is disturbed if its neighbours lie, as a root mean square, over a tenth of the shortest bond from their places in either grain.", "lattice_constants_A": [3.235, 3.235, 3.181], "energy_J_m2": 1.886, "excess_volume_A3_per_A2": 0.34, "repeat's_area_A2": 36.8, "the_boundary's_plane_is": "no mirror or glide plane", "disturbed_atoms_per_nm2": 43.5, "net_bonds_missing_per_nm2": 10.9, "shortest_distances_A": {"bicrystal": {"Mo–Mo": 2.78, "Mo–P": 2.27, "P–P": 2.65}, "bulk": {"Mo–Mo": 3.18, "Mo–P": 2.45, "P–P": 3.18}}}, "its_electrons": {"method": "r²SCAN", "percent_reflected_at_0.15_eV_below_the_Fermi_level_at_it_and_0.15_eV_above": [66, 69, 71], "least_and_most_Bader_charge_e": {"between_the_crystals": {"Mo": [0.72, 0.83], "P": [-0.93, -0.66]}, "in_the_lower_crystal": {"P": -0.81, "Mo": 0.81}}}, "structure": {"repeat_in_the_plane_A": [[5.6036, 0.0, 0.0], [2.8018, 6.565, 0.0]], "lower_crystal": {"fills_the_heights_below_A": 3.396, "vectors_A": [[5.6036, 0.0, 0.0], [-2.8018, 6.565, 0.0], [0.0, -3.0832, 0.7839]], "atoms_A": [["Mo", 3.937, 6.709, 4.376], ["P", 3.003, 5.566, 6.335]]}, "atoms_between_A": [["Mo", 6.736, 3.23, 3.602], ["P", 3.0, 1.684, 3.98], ["Mo", 1.135, 0.144, 4.377], ["P", 5.802, 5.168, 4.769], ["Mo", 3.937, 3.623, 5.15], ["P", 5.803, 2.08, 5.556], ["Mo", 3.937, 0.538, 5.935], ["P", 3.009, 5.566, 6.335], ["Mo", 6.741, 4.025, 6.733], ["P", 3.005, 2.486, 7.113], ["Mo", 1.134, 0.944, 7.514], ["P", 5.812, 5.964, 7.912], ["Mo", 3.938, 4.424, 8.295], ["P", 5.802, 2.892, 8.697], ["Mo", 3.931, 1.345, 9.065], ["P", 3.002, 6.352, 9.46], ["Mo", 6.746, 4.811, 9.911], ["P", 2.984, 3.286, 10.251], ["Mo", 1.126, 1.713, 10.601], ["P", 3.01, 0.242, 11.019], ["Mo", 3.98, 5.222, 11.398], ["P", 5.811, 3.577, 11.87], ["Mo", 3.909, 2.143, 12.118], ["P", 5.547, 0.346, 12.493], ["Mo", 1.966, 4.376, 13.24], ["P", 5.346, 5.508, 13.635], ["P", 2.524, 2.229, 14.248], ["Mo", 4.341, 0.621, 14.399], ["Mo", 4.404, 3.678, 14.956], ["P", 2.63, 5.268, 15.371], ["Mo", 1.666, 0.259, 15.667], ["P", 5.431, 1.805, 16.111], ["Mo", 1.688, 3.334, 16.44], ["P", 5.419, 4.865, 16.846], ["Mo", 7.268, 6.415, 17.301], ["P", 2.6, 1.399, 17.613], ["Mo", 4.465, 2.941, 18.042], ["P", 2.594, 4.474, 18.433], ["Mo", 4.471, 6.025, 18.808], ["P", 5.404, 1.002, 19.232], ["Mo", 1.67, 2.537, 19.602], ["P", 5.403, 4.081, 19.994], ["Mo", 7.271, 5.616, 20.41], ["P", 2.602, 0.6, 20.775], ["Mo", 4.47, 2.14, 21.182], ["P", 2.602, 3.679, 21.568], ["Mo", 4.47, 5.227, 21.948], ["P", 5.405, 0.202, 22.355]], "upper_crystal": {"fills_the_heights_above_A": 22.545, "vectors_A": [[-5.6036, 0.0, 0.0], [2.8018, -6.565, 0.0], [0.0, 3.0832, 0.7839]], "atoms_A": [["Mo", 4.468, -0.144, 17.253], ["P", 5.402, 0.999, 19.213]]}}, "run_times": ["r²SCAN relaxation between two leads, in our DFT code (84 atoms): 23 s on one H100.", "r²SCAN transmission in our DFT code (124 atoms): 119 s on one H100.", "PBEsol transmission in our DFT code (124 atoms): 119 s on one H100.", "LAK transmission in our DFT code (124 atoms): 170 s on one H100."]}